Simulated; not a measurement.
{"formula": "Y5Cu4Au", "space_group": "P4/mmm", "property": "relaxed structure and formation energy", "method": {"name": "r²SCAN", "program": "dft", "known_error": "On alloys and other crystals with few anions or none in our tests, it missed measured formation enthalpies by 0.05 eV per atom and volumes by 1.5% on average. Its competing phases and elements may have used any of our builds. Put on one zero, their energies agreed within 0.13 meV per atom in nine of ten, but about one magnetic run in fifty ended in another state."}, "notes": ["A learned potential took the relaxation's first steps, and DFT finished it. No distortion of lower symmetry was looked for, except any that an order of spins or orbitals brings, so the crystal may be unstable against one.", "The values with spin–orbit coupling rest on a further run, with no atom moved. All the others leave it out.", "The hull is built from a list of measured and predicted phases of these elements, in the same method. Most of those were relaxed by a learned potential and then loosely by DFT, which in a few left the potential's cell as it was.", "In our tests the cohesive energies of 22 transition metals missed by 0.4 eV per atom on average, and a compound carries its elements' errors in proportion.", "The states at the Fermi level are averaged over about 0.1 eV.", "A label such as Y1 counts that element's sites, in the structure's order.", "The formation energy is relative to hcp Y (ferromagnetic in r²SCAN, unlike the real metal; the moments lower that metal by about 40 meV per Y atom), fcc Cu and fcc Au.", "Our list of phases has no other structure of this formula, so none was compared."], "values": {"formation_energy_eV_per_atom": -0.359, "energy_above_hull_meV_per_atom": 27, "cohesive_energy_eV_per_atom": 4.32, "band_gap_eV": 0.0, "states_at_fermi_level_per_eV_per_atom": 0.53, "unenhanced_sommerfeld_coefficient_mJ_per_K2_per_mol_of_atoms": 1.24, "density_g_per_cm3": 6.99, "volume_Å3_per_atom": 21.26, "magnetic_order": "none", "formation_energy_with_spin_orbit_eV_per_atom": -0.365, "band_gap_with_spin_orbit_eV": 0.0, "states_at_fermi_level_with_spin_orbit_per_eV_per_atom": 0.53, "dimensions_of_bonding": 3, "is_polar": false, "nearest_neighbours_Å": {"Y–Cu": 3.0, "Y–Au": 3.08}, "neighbours": {"Y1": "8 Cu at 3.01 Å and 6 Y (2 at 3.44 and 4 at 3.49 Å)", "Y2": "8 Cu (4 at 3.00 and 4 at 3.02 Å) and 6 Y (2 at 3.44 and 4 at 3.49 Å)", "Y3": "4 Cu at 3.02 Å, 4 Au at 3.08 Å and 6 Y (1 at 3.44, 4 at 3.49 and 1 at 3.67 Å)", "Cu1": "8 Y (4 at 3.01 and 4 at 3.02 Å) and 6 Cu (1 at 3.42, 1 at 3.43 and 4 at 3.49 Å)", "Cu2": "8 Y (4 at 3.00 and 4 at 3.02 Å), 5 Cu (1 at 3.43 and 4 at 3.49 Å) and 1 Au at 3.57 Å", "Au": "8 Y at 3.08 Å, 4 Au at 3.49 Å and 2 Cu at 3.57 Å"}, "lowest_mixture_of_other_formulas": [{"formula": "YCu", "space_group": "Pnma", "share_of_atoms": 0.8, "formation_energy_eV_per_atom": -0.242, "structure_is_from": "the Materials Project"}, {"formula": "YAu", "space_group": "Cmcm", "share_of_atoms": 0.2, "formation_energy_eV_per_atom": -0.957, "structure_is_from": "the Materials Project"}], "energy_above_that_mixture_meV_per_atom": 27}, "structure": {"cell": {"a": 3.493, "c": 17.43}, "sites": [["Y", "1a", 0, 0, 0], ["Y", "2g", 0, 0, 0.1975], ["Y", "2g", 0, 0, 0.3947], ["Cu", "2h", 0.5, 0.5, 0.0982], ["Cu", "2h", 0.5, 0.5, 0.2953], ["Au", "1d", 0.5, 0.5, 0.5]], "relaxed_in": "r²SCAN", "before_relaxation": {"source": "a calculated one from the Alexandria database", "space_group": "P4/mmm", "cell": {"a": 3.491, "c": 17.709}, "sites": [["Y", "1a", 0, 0, 0], ["Y", "2g", 0, 0, 0.1974], ["Y", "2g", 0, 0, 0.395], ["Cu", "2h", 0.5, 0.5, 0.0994], ["Cu", "2h", 0.5, 0.5, 0.2951], ["Au", "1d", 0.5, 0.5, 0.5]]}}, "notes_on_the_results": {"notes": ["No lower state came from starting with parallel spins."]}, "run_times": {"relaxation_and_ground_state": ["The learned potential PET-MAD, first guess at the structure, which DFT may not use (10 atoms): 10 s on 4 vCPUs (Intel Xeon).", "r²SCAN single point, 5 runs (10 atoms): from 11 s (144 k-points, light settings) to 25 s (392 k-points) on 4 vCPUs (AMD EPYC), summing to 86 s.", "r²SCAN relaxation, 2 runs (10 atoms, 4 steps): 12 s (392 k-points) and 16 s (256 k-points) on 16 vCPUs (AMD EPYC).", "r²SCAN single point with band energies (10 atoms, 256 k-points, bands at 130 k-points): 11 s on 16 vCPUs (AMD EPYC).", "r²SCAN single point with density of states (10 atoms, 98 k-points, 784-point k-mesh for the density of states): 21 s on 4 vCPUs (AMD EPYC).", "r²SCAN+SOC single point with density of states (10 atoms, 98 k-points, 784-point k-mesh for the density of states): 24 s on 16 vCPUs (AMD EPYC).", "Together these used 25 vCPU-minutes."]}}